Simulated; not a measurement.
{"film": "amorphous InGaZnO₄", "defect": "an oxygen vacancy", "method": "Plane-wave PAW DFT in VASP 6.6.1, with the potentials In_d, Ga_d_GW, Zn, O and H, at 450 eV, in a periodic amorphous cell of about 72 metal atoms, made self-consistent at the one k-point (¼, ¼, ¼). Each run begins with a rough one in PBEsol, which in a charged cell gives a BRMIX warning, as it starts from neutral atoms. Every run is a single point at a structure that r²SCAN relaxed in our DFT code, in a cell that a learned potential had quenched. A defect's structure is a minimum from a search about one site. It needn't be the lowest there, nor its charge the stable one. The cell has one defect for about 100 O, and a uniform background cancels any charge. Its O are matched to the perfect film's by the least movement, which also names any vacant site, and a distance from the defect is from the nearest of that site and its H. The O K edge is the absorption of X-rays by one O's 1s electron, in the dipole approximation, as the mean of three polarisations. The cell is made self-consistent, without spin, with a whole 1s electron or half of one taken from that O and from the cell, in the meta-GGA r²SCAN or LAK. With that density held, the empty levels are found at four special k-points. A line's energy is its level, plus the cost in total energy of the whole hole in the same functional, plus one constant for each method, which puts crystalline ZnO's highest peak at 537.6 eV, the median of seven published spectra, which span 1.1 eV. Lines are Gaussians, 1 eV wide at half height, and there are no vibrations or excitations of a second electron. Everything is for 528 to 548 eV. The edge is where the cross-section first reaches 0.25 Mb, the mean energy is weighted by it, and a peak is a maximum that stands out by 3% of the highest. An initial-state shift is the depth of r²SCAN's 1s level with no hole, less the mean in the perfect cell. For that, the levels of the half of the atoms that lie furthest from the defect are aligned with the perfect cell's. The O is the hydroxyl's, or at a vacancy the one within 4 Å whose level the vacancy changes most, up or down. It's compared with the O at the same site of the perfect film. A film's spectrum would be the mean over all its O. In, Ga and Zn count as bonded to O within 2.65, 2.35 and 2.5 Å, and to H within 2.45, 2.2 and 2.25, and H to O within 1.3.", "film's_making": "The film is modelled by 8 cubic, periodic and stoichiometric cells of 168 atoms, with no surface and no hydrogen of their own. A learned potential cooled each from a melt, at 10 K/ps from 1,900 to 700 K, at no pressure. r²SCAN relaxed the cells to zero pressure, though a cube keeps a shear stress of about 1 GPa, and aged them: it put a vacancy (neutral, and +2) or a proton at each O, or a hydride beside each metal atom, relaxed, undid that and relaxed again, and kept any form that was over 0.04 eV lower with no O–O or metal–metal bond. A wider search can still find lower ones. A sputtered or ALD film isn't made so, and its structure may differ.", "known_errors": "At three sites in r²SCAN with a whole hole, a 3×3×3 mesh in place of the four k-points changed the cross-section by 1% on average, and moved the edge and peaks by at most 0.1 eV, though a faint peak can come or go. No larger cell was tried, and no second code has repeated a spectrum.", "lab_check": "Six measured peaks of crystalline β-Ga₂O₃, In₂O₃ and Mg(OH)₂ were compared with our nearest ones. On the scale that we had fixed beforehand, from the highest peaks of ZnO and MgO, r²SCAN's with a whole hole were 1.0 eV off on average, or 30% of the peaks' spacing, which misses our bar of 15%. That matched different peaks of MgO, so after seeing the spectra we set the scale here on ZnO alone. On it the miss is 0.5 eV (15%) with a whole hole in either functional, which is no fresh test. Half a hole does as well on the oxides, but gives no separate first peak in the hydroxide. The heights weren't checked, and we found no measured spectrum of a film like these or of a defect.", "series": "O K edges: oxygen vacancies in amorphous InGaZnO₄", "cell": {"name": "cell 3, site 72", "atoms_with_no_defect": "In24 Ga24 Zn24 O96", "side_Å": 12.92, "film's_density_g/cm³": 5.84}, "charge": "0", "metals_about_the_vacant_site_in_the_perfect_film": "In2GaZn", "atoms_within_4_Å_of_the_defect_or_described_below,_by_their_numbers_in_this_cell,_xyz_in_Å": "the vacant site: 0.00 0.00 0.00; Ga 30: -0.80 1.08 0.34; In 17: 1.37 -0.51 1.42; O 94: -2.05 0.54 -1.05; Zn 63: 0.92 0.48 -2.27; In 15: -2.23 -1.47 -0.62; O 164: -0.39 2.76 -0.22; O 160: -0.62 -2.33 -1.56; O 92: 0.90 -2.57 1.23; O 80: 2.09 -0.91 -1.97; O 139: -2.03 1.52 1.78; Zn 60: -1.94 -0.35 2.46; O 141: -0.04 -0.23 3.19; O 100: 1.89 1.56 2.12; O 165: -2.24 -1.91 1.37; Zn 67: 0.89 -3.15 -0.60; O 124: 2.18 2.01 -1.79; O 82: -0.46 1.28 -3.23; O 88: 3.37 -0.94 0.52; Ga 25: 1.21 3.38 -1.06; Zn 50: 3.59 0.14 -1.25; Ga 35: -2.36 1.12 -2.90; Ga 45: 0.76 1.41 3.61", "about_this_form": ["In r²SCAN this form's highest filled level lies 0.3 to 0.7 eV under the conduction edge. "], "O": "atom 94", "is": "the most changed O within 4 Å", "neighbours_(and_how_many_O_each_metal_has)": "Ga at 1.95 Å (3 O), Ga at 1.96 Å (5 O), In at 2.06 Å (4 O)", "from_the_defect_Å": 2.37, "in_the_perfect_film": "Ga at 1.90 Å (4 O), Ga at 2.00 Å (5 O), In at 2.11 Å (5 O), Zn at 2.25 Å (5 O)", "moved_from_there_Å": 0.39, "initial-state_shift_in_r²SCAN_eV": 0.05, "of_which_the_change_from_the_perfect_film_eV": -0.35, "absorption_in_the_perfect_film": {"cross-section_in_Mb_at_every_0.5_eV_from_528_eV": {"r²SCAN, whole hole": "0.00 0.00 0.00 0.00 0.00 0.00 0.02 0.06 0.14 0.26 0.47 0.83 1.18 1.19 0.96 0.90 0.87 0.80 0.80 0.87 0.89 0.84 0.73 0.58 0.49 0.46 0.46 0.45 0.41 0.38 0.35 0.34 0.34 0.33 0.33 0.33 0.33 0.34 0.38 0.40 0.40", "r²SCAN, half a hole": "0.00 0.00 0.00 0.00 0.00 0.01 0.03 0.08 0.15 0.27 0.46 0.72 0.99 1.07 1.04 1.02 0.95 0.87 0.94 1.10 1.16 1.12 0.95 0.77 0.66 0.62 0.62 0.59 0.52 0.47 0.46 0.45 0.42 0.39 0.38 0.38 0.37 0.40 0.43 0.45 0.45", "LAK, whole hole": "0.00 0.00 0.00 0.00 0.00 0.00 0.02 0.06 0.14 0.25 0.48 0.86 1.19 1.14 0.93 0.90 0.86 0.79 0.77 0.82 0.82 0.78 0.69 0.55 0.47 0.44 0.45 0.43 0.40 0.37 0.35 0.34 0.33 0.32 0.32 0.32 0.32 0.34 0.37 0.39 0.39"}, "peaks_in_eV_(and_Mb)": {"r²SCAN, whole hole": "534.2 (1.24), 537.8 (0.89)", "r²SCAN, half a hole": "534.4 (1.07), 538.1 (1.16)", "LAK, whole hole": "534.2 (1.22), 537.7 (0.83)"}, "edge_eV": {"r²SCAN, whole hole": 532.48, "r²SCAN, half a hole": 532.42, "LAK, whole hole": 532.49}, "mean_energy_eV": {"r²SCAN, whole hole": 538.58, "r²SCAN, half a hole": 538.88, "LAK, whole hole": 538.55}}, "absorption_with_the_defect": {"cross-section_in_Mb_at_every_0.5_eV_from_528_eV": {"r²SCAN, whole hole": "0.00 0.00 0.00 0.00 0.00 0.02 0.09 0.25 0.42 0.57 0.79 0.87 0.83 0.76 0.73 0.73 0.67 0.60 0.69 0.87 0.91 0.70 0.49 0.45 0.49 0.51 0.52 0.51 0.51 0.48 0.43 0.37 0.34 0.37 0.39 0.39 0.39 0.41 0.43 0.45 0.44", "r²SCAN, half a hole": "0.00 0.00 0.00 0.00 0.02 0.06 0.15 0.31 0.47 0.66 0.79 0.82 0.84 0.87 0.86 0.78 0.67 0.67 0.85 1.07 1.06 0.80 0.63 0.63 0.65 0.68 0.67 0.61 0.60 0.58 0.52 0.45 0.45 0.45 0.44 0.42 0.44 0.48 0.51 0.50 0.48", "LAK, whole hole": "0.00 0.00 0.00 0.00 0.00 0.03 0.10 0.27 0.41 0.56 0.79 0.88 0.82 0.74 0.72 0.72 0.64 0.58 0.66 0.83 0.87 0.67 0.47 0.42 0.45 0.49 0.50 0.50 0.50 0.48 0.43 0.37 0.34 0.37 0.38 0.38 0.38 0.40 0.42 0.44 0.43"}, "peaks_in_eV_(and_Mb)": {"r²SCAN, whole hole": "533.4 (0.87), 537.8 (0.93), 541.0 (0.52)", "r²SCAN, half a hole": "534.7 (0.87), 537.7 (1.11), 540.7 (0.68)", "LAK, whole hole": "533.4 (0.88), 537.8 (0.88), 541.0 (0.50)"}, "edge_eV": {"r²SCAN, whole hole": 531.49, "r²SCAN, half a hole": 531.34, "LAK, whole hole": 531.45}, "mean_energy_eV": {"r²SCAN, whole hole": 538.72, "r²SCAN, half a hole": 538.84, "LAK, whole hole": 538.69}}, "change_from_the_perfect_film_eV": {"edge": {"r²SCAN, whole hole": -0.99, "r²SCAN, half a hole": -1.08, "LAK, whole hole": -1.03}, "mean energy": {"r²SCAN, whole hole": 0.14, "r²SCAN, half a hole": -0.05, "LAK, whole hole": 0.13}}, "run_times": ["r²SCAN ground state, with core levels and field gradients, in VASP, 2 runs (167 to 168 atoms): 440 to 1,062 s each on 16 vCPUs (AMD EPYC).", "r²SCAN single point with a core hole, and its absorption at that density, in VASP, 2 runs (167 to 168 atoms): 2,159 to 2,845 s each on 16 vCPUs (AMD EPYC).", "r²SCAN single point with half a core hole, and its absorption at that density, in VASP, 2 runs (167 to 168 atoms): 1,462 to 1,513 s each on 16 vCPUs (AMD EPYC, Intel Xeon).", "LAK single point with a core hole, and its absorption at that density, in VASP, 2 runs (167 to 168 atoms): 1,994 to 2,329 s each on 16 vCPUs (AMD EPYC, Intel Xeon).", "LAK ground state, with core levels and field gradients, in VASP, 2 runs (167 to 168 atoms): 636 to 918 s each on 16 vCPUs (AMD EPYC, Intel Xeon)."]}